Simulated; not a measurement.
{"subject": "A step of wet etching: the Si–O bond of Si(OH)₃–OSiH₃, attacked in water by H₃PO₄, with 1 further water molecule", "context": "The cluster is a free molecule that stands for one site of SiO₂, with no lattice to hold it. The etchant is met in hot phosphoric acid. Clusters and etchants are crossed systematically, so this needn't be a workable etch, and one step's rate isn't a film's etch rate.", "cluster_smiles": "O[Si:1](O)(O)[O:2][SiH3]", "etchant_smiles": "[OH:3]P(O)(O)=O", "numbered_atoms": "1 is the centre, 2 leaves it, and 3 or an atom like it attacks. Protons on N, O, S and halogens are free to move, so the names are of the starting forms.", "total_charge": 0, "method": {"search": "A learned potential (OrbMol-v2), with a correction for the solvent that we fitted to DFT, searched at random for the complexes, intermediates and saddles, with protons passing directly or by way of the other molecules. It kept only paths on which the named etchant breaks the named bond, though a water may bind the centre too, and which leave the cluster's other bonds whole. So an attack by another of the molecules, on another bond or on a capping group may be faster. Most of that search ran on a quicker network that we taught to copy the potential, which then refined the lowest. All structures are closed shells, so no path by way of radicals, or of the solid's own electrons and holes, was searched.", "structures_and_vibrations": "B3LYP-D4 in PySCF, in a C-PCM continuum of water with SMD's radii (but at least 2 Å for metals), then converged the lowest candidates, followed each saddle downhill to both its ends by relaxations in short steps, and gave the vibrations, by differences of its forces. Its basis is def2-SVP on H to F, and def2-TZVP on heavier atoms without the main groups' f functions, with diffuse functions on N, chalcogens and halogens. Every structure, vibration and energy here is from DFT or beyond. ", "energies": "Final energies are single points by PySCF, in the def2-TZVPD basis with density fitting, in SMD's continuum of water at 25 °C, with SMD18's radii for Br and I and at least 2 Å for each metal. Elements past Kr have def2's scalar-relativistic core potentials, and there is no other relativity, no spin–orbit coupling and no counterpoise correction. The second continuum is C-PCM, with 1.2 times the van der Waals radii (1.32 Å for H, and at least 2.4 Å for metals) and no surface tensions. The values in a vacuum are on the same structures. There most ions with two or more negative charges don't bind their last electrons, which only the basis holds in. CCSD(T) is a composite estimate of its basis limit in a vacuum, with ωB97M-V's solvation energy added: Hartree–Fock in quadruple zeta, MP2's correlation extrapolated from triple and quadruple zeta (both by PySCF), and Psi4's DLPNO-CCSD(T) less its local MP2 in triple zeta, with its normal cut-offs, but for a tight one on pairs and looser ones on triples. The bases are jun-cc-pV(n+d)Z for H, B to F and Al to Cl, cc-pwCVnZ for the d block, and aug-cc-pwCVnZ less its highest diffuse shell for the heavier p block, with core potentials from Cu on. The d block's outer cores and the heavier p block's d shells are correlated, and other cores are frozen. On 14 small reactions of ours, the local approximation was 0.014 eV (0.6% of their mean size) from canonical CCSD(T) on average, and at most 0.04 eV (3%), and bound every complex a little too weakly.", "charges_and_bond_orders": "Charges, Wiberg's bond orders (both in intrinsic atomic orbitals) and frontier levels are ωB97M-V's in SMD. Atoms are numbered by their lines in that point's own structure, and angles are in degrees.", "free_energies": "A free energy adds to each method's energy the zero-point and thermal terms of a rigid rotor and harmonic oscillator, with Grimme's free-rotor entropy for soft modes, at 1 mol/L. Each state is the lowest arrangement that was found for it, with no symmetry number or entropy of conformers, so values are for one bond. Changes of conformer and of hydrogen bonds, the moves of protons away from an intermediate's centre or within the reactants' and products' complexes, and a metal's uptake of water are all taken to be fast.", "barriers_and_rates": "The barrier is the largest rise in free energy along the path, from the separate reactants, their complex, or any intermediate that is reached before that rise's top. B3LYP-D4, with estimated thermal terms, judges which minima off the path are so reached. But where such a minimum seemed deep enough to raise the barrier, and its way in lay within about 30 kJ/mol of that top, ωB97M-V at 25 °C settles it for all methods. Every method's barrier is along the path that is lowest by ωB97M-V, which needn't be its own lowest. Rates are Eyring's, with no tunnelling or recrossing. The continuum is that of pure water at 25 °C at every temperature, which is a rough stand-in for a hot or concentrated bath, and its own entropy is counted in the energy. Bringing molecules together costs a gas's entropy here, so a barrier from the separate reactants probably grows too fast with temperature, by roughly 15 kJ/mol in 100 K, and these rates give no reliable activation energy."}, "known_errors": "These calculations missed their check against measurements, in every method. On 31 measured rates of molecules in water, ωB97M-V's barriers are 13 kJ/mol (17%) off on average, which is over a hundredfold in rate. It orders 49 of 53 clearly different pairs of molecules' rates rightly, but its differences are about as far off as the measured ones are large. Against 19 etch rates of Si, Ge and their compounds, each taken as one site's barrier, it's 27 kJ/mol (30%) off, and orders only 16 of 21 clear pairs rightly, so it doesn't predict selectivities. Its 22 activation energies are 30 kJ/mol (51%) too low on average. No molecule tested an oxidation, fluoride's attack on Si, or any bond of Si or Ge but Si–O, and nothing tested HfO₂, ZrO₂, a low-k film or any III–V compound but AlN. For Si–O bonds, ωB97M-V's barriers are 13 kJ/mol (19%) too high on average for four methylsiloxanes with H₃O⁺ and OH⁻, but 30 (30%) too low against six etch rates of silica. In our own tests, three new searches in place of the one, with an earlier and less thorough way of following them up, moved 102 barriers by 4 kJ/mol (6%) on average, 13 of them by over 10, and by at most 26. Converging and vibrating the structures again in a triple-zeta basis on every atom moved 21 smaller cases' barriers by 1.2 kJ/mol (1.4%) on average, and by at most 4. The forces leave out the grid's response. Adding it, on a finer grid, moved 34 structures' free energies by 0.3 kJ/mol on average (0.4% of a typical barrier), and by at most 3.", "separate_reactants": {"about": "The zero of every level is the cluster alone at 1 mol/L, and the etchant together with its waters at 1 mol/L, each in the continuum.", "cluster": {"centre": "Si2", "centre's_charge": 1.97, "centre's_neighbours": [{"atoms": "Si2–O5", "group": "O(Si), which leaves", "length_ang": 1.618, "bond_order": 0.72, "charge": -1.03, "hydrogen_bonds_accepted": 0}, {"atoms": "Si2–O1", "group": "OH", "length_ang": 1.633, "bond_order": 0.75, "charge": -0.91, "hydrogen_bonds_accepted": 0, "angle_from_the_leaving_atom": 112}, {"atoms": "Si2–O3", "group": "OH", "length_ang": 1.638, "bond_order": 0.75, "charge": -0.92, "hydrogen_bonds_accepted": 0, "angle_from_the_leaving_atom": 105}, {"atoms": "Si2–O4", "group": "OH", "length_ang": 1.633, "bond_order": 0.75, "charge": -0.91, "hydrogen_bonds_accepted": 0, "angle_from_the_leaving_atom": 112}], "highest_filled_eV": -11.136, "lowest_empty_eV": 0.59}, "etchant_with_its_waters": {"molecules": "H₃PO₄ + H₂O", "highest_filled_eV": -11.222}}, "mechanism": "associative: the centre takes a new group, and the bond breaks afterwards", "lowest_path_found": [{"point": "the reactants' complex", "molecules": "Si₂H₆O₄ + H₃PO₄ + H₂O", "free_energy_at_25_C_kJ_per_mol": {"ωB97M-V": 14.6, "PBE0-D3(BJ)": 8.0, "r²SCAN-D4": 9.1, "LC-ωPBE-D3(BJ)": 14.7, "ωB97M-V in C-PCM": 14.3}, "energy_without_thermal_terms_by_ωB97M-V_kJ_per_mol": -46.7, "centre": "Si2", "centre's_charge": 1.96, "centre's_neighbours": [{"atoms": "Si2–O5", "group": "O(Si), which leaves", "length_ang": 1.608, "bond_order": 0.76, "charge": -1.01, "hydrogen_bonds_accepted": 0}, {"atoms": "Si2–O1", "group": "OH", "length_ang": 1.648, "bond_order": 0.71, "charge": -0.87, "hydrogen_bonds_accepted": 1, "angle_from_the_leaving_atom": 112}, {"atoms": "Si2–O3", "group": "OH", "length_ang": 1.647, "bond_order": 0.71, "charge": -0.87, "hydrogen_bonds_accepted": 1, "angle_from_the_leaving_atom": 113}, {"atoms": "Si2–O4", "group": "OH", "length_ang": 1.621, "bond_order": 0.79, "charge": -0.92, "hydrogen_bonds_accepted": 0, "angle_from_the_leaving_atom": 107}]}, {"point": "saddle 1", "what": "Between the two ends of its descents, Si2–O11 forms.", "unstable_mode_per_cm": "102i", "that_mode_mostly_changes": ["Si2–O11"], "free_energy_at_25_C_kJ_per_mol": {"ωB97M-V": 44.7, "PBE0-D3(BJ)": 43.3, "r²SCAN-D4": 39.2, "LC-ωPBE-D3(BJ)": 46.7, "ωB97M-V in C-PCM": 37.0}, "energy_without_thermal_terms_by_ωB97M-V_kJ_per_mol": -23.0, "centre": "Si2", "centre's_charge": 1.9, "centre's_neighbours": [{"atoms": "Si2–O5", "group": "O(Si), which leaves", "length_ang": 1.677, "bond_order": 0.64, "charge": -1.04, "hydrogen_bonds_accepted": 0}, {"atoms": "Si2–O1", "group": "OH", "length_ang": 1.672, "bond_order": 0.68, "charge": -0.86, "hydrogen_bonds_accepted": 1, "angle_from_the_leaving_atom": 98}, {"atoms": "Si2–O3", "group": "OH", "length_ang": 1.648, "bond_order": 0.74, "charge": -0.91, "hydrogen_bonds_accepted": 0, "angle_from_the_leaving_atom": 98}, {"atoms": "Si2–O4", "group": "OH", "length_ang": 1.666, "bond_order": 0.69, "charge": -0.87, "hydrogen_bonds_accepted": 1, "angle_from_the_leaving_atom": 98}, {"atoms": "Si2–O11", "group": "O(P)", "length_ang": 2.156, "bond_order": 0.27, "charge": -0.99, "hydrogen_bonds_accepted": 0, "angle_from_the_leaving_atom": 179}]}, {"point": "intermediate 1", "what": "an adduct", "molecules": "Si₂H₉PO₈ + H₂O", "free_energy_at_25_C_kJ_per_mol": {"ωB97M-V": 42.4, "PBE0-D3(BJ)": 39.2, "r²SCAN-D4": 34.8, "LC-ωPBE-D3(BJ)": 42.1, "ωB97M-V in C-PCM": 34.4}, "energy_without_thermal_terms_by_ωB97M-V_kJ_per_mol": -24.9, "centre": "Si2", "centre's_charge": 1.88, "centre's_neighbours": [{"atoms": "Si2–O5", "group": "O(Si), which leaves", "length_ang": 1.703, "bond_order": 0.61, "charge": -1.04, "hydrogen_bonds_accepted": 0}, {"atoms": "Si2–O1", "group": "OH", "length_ang": 1.685, "bond_order": 0.66, "charge": -0.86, "hydrogen_bonds_accepted": 1, "angle_from_the_leaving_atom": 95}, {"atoms": "Si2–O3", "group": "OH", "length_ang": 1.659, "bond_order": 0.72, "charge": -0.91, "hydrogen_bonds_accepted": 0, "angle_from_the_leaving_atom": 95}, {"atoms": "Si2–O4", "group": "OH", "length_ang": 1.678, "bond_order": 0.68, "charge": -0.87, "hydrogen_bonds_accepted": 1, "angle_from_the_leaving_atom": 95}, {"atoms": "Si2–O11", "group": "O(P)", "length_ang": 1.958, "bond_order": 0.37, "charge": -0.97, "hydrogen_bonds_accepted": 0, "angle_from_the_leaving_atom": 179}]}, {"point": "saddle 2", "what": "Between the two ends of its descents, H20 moves from O12 to O5.", "unstable_mode_per_cm": "360i", "that_mode_mostly_changes": ["O5–H20", "O12–H20"], "free_energy_at_25_C_kJ_per_mol": {"ωB97M-V": 76.8, "PBE0-D3(BJ)": 71.1, "r²SCAN-D4": 65.1, "LC-ωPBE-D3(BJ)": 72.9, "ωB97M-V in C-PCM": 75.8}, "energy_without_thermal_terms_by_ωB97M-V_kJ_per_mol": 7.7, "centre": "Si2", "centre's_charge": 1.87, "centre's_neighbours": [{"atoms": "Si2–O5", "group": "O(Si), which leaves", "length_ang": 1.838, "bond_order": 0.46, "charge": -0.93, "hydrogen_bonds_accepted": 1}, {"atoms": "Si2–O1", "group": "OH", "length_ang": 1.758, "bond_order": 0.57, "charge": -0.88, "hydrogen_bonds_accepted": 1, "angle_from_the_leaving_atom": 174}, {"atoms": "Si2–O3", "group": "OH", "length_ang": 1.667, "bond_order": 0.72, "charge": -0.91, "hydrogen_bonds_accepted": 0, "angle_from_the_leaving_atom": 90}, {"atoms": "Si2–O4", "group": "OH", "length_ang": 1.658, "bond_order": 0.73, "charge": -0.89, "hydrogen_bonds_accepted": 0, "angle_from_the_leaving_atom": 88}, {"atoms": "Si2–O11", "group": "O(P)", "length_ang": 1.72, "bond_order": 0.56, "charge": -0.98, "hydrogen_bonds_accepted": 0, "angle_from_the_leaving_atom": 86}], "other_changing_bonds": [{"atoms": "O5–H20", "length_ang": 1.289, "bond_order": 0.34}, {"atoms": "O12–H20", "length_ang": 1.147, "bond_order": 0.48}]}, {"point": "intermediate 2", "what": "an adduct", "molecules": "Si₂H₉PO₈ + H₂O", "free_energy_at_25_C_kJ_per_mol": {"ωB97M-V": 56.6, "PBE0-D3(BJ)": 57.4, "r²SCAN-D4": 55.4, "LC-ωPBE-D3(BJ)": 55.4, "ωB97M-V in C-PCM": 56.3}, "energy_without_thermal_terms_by_ωB97M-V_kJ_per_mol": -11.9, "centre": "Si2", "centre's_charge": 1.88, "centre's_neighbours": [{"atoms": "Si2–O5", "group": "OH(Si), which leaves", "length_ang": 1.914, "bond_order": 0.38, "charge": -0.84, "hydrogen_bonds_accepted": 0}, {"atoms": "Si2–O1", "group": "OH", "length_ang": 1.667, "bond_order": 0.7, "charge": -0.88, "hydrogen_bonds_accepted": 1, "angle_from_the_leaving_atom": 90}, {"atoms": "Si2–O3", "group": "OH", "length_ang": 1.648, "bond_order": 0.73, "charge": -0.89, "hydrogen_bonds_accepted": 0, "angle_from_the_leaving_atom": 84}, {"atoms": "Si2–O4", "group": "OH", "length_ang": 1.667, "bond_order": 0.7, "charge": -0.88, "hydrogen_bonds_accepted": 1, "angle_from_the_leaving_atom": 90}, {"atoms": "Si2–O11", "group": "O(P)", "length_ang": 1.766, "bond_order": 0.53, "charge": -0.98, "hydrogen_bonds_accepted": 0, "angle_from_the_leaving_atom": 178}]}, {"point": "saddle 3", "what": "Between the two ends of its descents, Si2–O5 breaks.", "unstable_mode_per_cm": "83i", "that_mode_mostly_changes": ["Si2–O5"], "free_energy_at_25_C_kJ_per_mol": {"ωB97M-V": 60.4, "PBE0-D3(BJ)": 63.8, "r²SCAN-D4": 61.5, "LC-ωPBE-D3(BJ)": 64.9, "ωB97M-V in C-PCM": 54.5}, "energy_without_thermal_terms_by_ωB97M-V_kJ_per_mol": -5.7, "centre": "Si2", "centre's_charge": 1.91, "centre's_neighbours": [{"atoms": "Si2–O5", "group": "OH(Si), which leaves", "length_ang": 2.414, "bond_order": 0.16, "charge": -0.87, "hydrogen_bonds_accepted": 0}, {"atoms": "Si2–O1", "group": "OH", "length_ang": 1.633, "bond_order": 0.76, "charge": -0.9, "hydrogen_bonds_accepted": 1, "angle_from_the_leaving_atom": 84}, {"atoms": "Si2–O3", "group": "OH", "length_ang": 1.628, "bond_order": 0.76, "charge": -0.89, "hydrogen_bonds_accepted": 0, "angle_from_the_leaving_atom": 79}, {"atoms": "Si2–O4", "group": "OH", "length_ang": 1.644, "bond_order": 0.73, "charge": -0.89, "hydrogen_bonds_accepted": 1, "angle_from_the_leaving_atom": 80}, {"atoms": "Si2–O11", "group": "O(P)", "length_ang": 1.702, "bond_order": 0.59, "charge": -0.98, "hydrogen_bonds_accepted": 0, "angle_from_the_leaving_atom": 177}]}, {"point": "the products' complex", "molecules": "SiH₅PO₇ + SiH₄O + H₂O", "free_energy_at_25_C_kJ_per_mol": {"ωB97M-V": 28.6, "PBE0-D3(BJ)": 22.5, "r²SCAN-D4": 23.7, "LC-ωPBE-D3(BJ)": 29.4, "ωB97M-V in C-PCM": 34.5}, "energy_without_thermal_terms_by_ωB97M-V_kJ_per_mol": -40.1, "centre": "Si2", "centre's_charge": 1.97, "centre's_neighbours": [{"atoms": "Si2–O5", "group": "OH(Si), which leaves", "length_ang": 3.647, "bond_order": 0, "charge": -0.86, "hydrogen_bonds_accepted": 2}, {"atoms": "Si2–O1", "group": "OH", "length_ang": 1.623, "bond_order": 0.78, "charge": -0.92, "hydrogen_bonds_accepted": 0}, {"atoms": "Si2–O3", "group": "OH", "length_ang": 1.636, "bond_order": 0.74, "charge": -0.89, "hydrogen_bonds_accepted": 1}, {"atoms": "Si2–O4", "group": "OH", "length_ang": 1.619, "bond_order": 0.78, "charge": -0.91, "hydrogen_bonds_accepted": 0}, {"atoms": "Si2–O11", "group": "O(P)", "length_ang": 1.648, "bond_order": 0.66, "charge": -0.98, "hydrogen_bonds_accepted": 0}]}], "barrier": {"at_25_C_kJ_per_mol": {"ωB97M-V": 76.8, "PBE0-D3(BJ)": 71.1, "r²SCAN-D4": 65.1, "LC-ωPBE-D3(BJ)": 72.9, "ωB97M-V in C-PCM": 75.8}, "range_over_the_methods_kJ_per_mol": 11.7, "that_range_as_percent_of_ωB97M-V's_barrier": 15, "by_ωB97M-V_it_runs": "from the separate reactants to saddle 2", "its_parts_by_ωB97M-V_kJ_per_mol": {"energy_in_a_vacuum": -36.2, "the_continuum": 43.9, "zero_point_energy": 7.6, "thermal_enthalpy": -7.1, "minus_T_times_entropy": 68.7}, "the_same_rise_by_the_structures'_B3LYP-D4_kJ_per_mol": 76.2}, "rates": [{"celsius": 25, "barrier_by_ωB97M-V_kJ_per_mol": 76.8, "log10_of_the_rate_per_second_with_1_mol_per_L_of_etchant": {"ωB97M-V": -0.7, "PBE0-D3(BJ)": 0.3, "r²SCAN-D4": 1.4, "LC-ωPBE-D3(BJ)": 0.0, "ωB97M-V in C-PCM": -0.5}, "log10_of_the_dilute_rate_constant_from_the_separate_reactants_by_ωB97M-V_L_per_mol_s": -0.7}, {"celsius": 80, "barrier_by_ωB97M-V_kJ_per_mol": 89.2, "log10_of_the_rate_per_second_with_1_mol_per_L_of_etchant": {"ωB97M-V": -0.3, "PBE0-D3(BJ)": 0.5, "r²SCAN-D4": 1.4, "LC-ωPBE-D3(BJ)": 0.3, "ωB97M-V in C-PCM": -0.2}}, {"celsius": 160, "barrier_by_ωB97M-V_kJ_per_mol": 107.1, "log10_of_the_rate_per_second_with_1_mol_per_L_of_etchant": {"ωB97M-V": 0.0, "PBE0-D3(BJ)": 0.7, "r²SCAN-D4": 1.5, "LC-ωPBE-D3(BJ)": 0.5, "ωB97M-V in C-PCM": 0.2}}], "another_path": {"mechanism": "associative: the centre takes a new group, and the bond breaks afterwards", "points": ["the reactants' complex", "saddle 1", "intermediate 1", {"point": "saddle 4", "what": "Between the two ends of its descents, H22 moves from O12 to O3.", "unstable_mode_per_cm": "165i", "that_mode_mostly_changes": ["O12–H22", "O3–H22"], "free_energy_at_25_C_kJ_per_mol": {"ωB97M-V": 58.1, "PBE0-D3(BJ)": 54.9, "r²SCAN-D4": 49.7, "LC-ωPBE-D3(BJ)": 56.4, "ωB97M-V in C-PCM": 60.9}, "energy_without_thermal_terms_by_ωB97M-V_kJ_per_mol": -5.5, "centre": "Si2", "centre's_charge": 1.89, "centre's_neighbours": [{"atoms": "Si2–O5", "group": "O(Si), which leaves", "length_ang": 1.701, "bond_order": 0.6, "charge": -1.04, "hydrogen_bonds_accepted": 0}, {"atoms": "Si2–O1", "group": "OH", "length_ang": 1.658, "bond_order": 0.73, "charge": -0.91, "hydrogen_bonds_accepted": 0, "angle_from_the_leaving_atom": 94}, {"atoms": "Si2–O3", "group": "OH₂", "length_ang": 1.745, "bond_order": 0.54, "charge": -0.73, "hydrogen_bonds_accepted": 0, "angle_from_the_leaving_atom": 89}, {"atoms": "Si2–O4", "group": "OH", "length_ang": 1.662, "bond_order": 0.72, "charge": -0.91, "hydrogen_bonds_accepted": 0, "angle_from_the_leaving_atom": 93}, {"atoms": "Si2–O11", "group": "O(P)", "length_ang": 1.87, "bond_order": 0.44, "charge": -0.98, "hydrogen_bonds_accepted": 0, "angle_from_the_leaving_atom": 172}], "other_changing_bonds": [{"atoms": "O3–H22", "length_ang": 1.137, "bond_order": 0.48}, {"atoms": "O12–H22", "length_ang": 1.29, "bond_order": 0.35}]}, {"point": "intermediate 3", "what": "an adduct", "molecules": "Si₂H₉PO₈ + H₂O", "free_energy_at_25_C_kJ_per_mol": {"ωB97M-V": 36.7, "PBE0-D3(BJ)": 37.0, "r²SCAN-D4": 34.3, "LC-ωPBE-D3(BJ)": 37.7, "ωB97M-V in C-PCM": 37.2}, "energy_without_thermal_terms_by_ωB97M-V_kJ_per_mol": -32.4, "centre": "Si2", "centre's_charge": 1.9, "centre's_neighbours": [{"atoms": "Si2–O5", "group": "O(Si), which leaves", "length_ang": 1.634, "bond_order": 0.71, "charge": -1.02, "hydrogen_bonds_accepted": 0}, {"atoms": "Si2–O1", "group": "OH₂", "length_ang": 2.119, "bond_order": 0.27, "charge": -0.69, "hydrogen_bonds_accepted": 0, "angle_from_the_leaving_atom": 82}, {"atoms": "Si2–O3", "group": "OH", "length_ang": 1.655, "bond_order": 0.72, "charge": -0.87, "hydrogen_bonds_accepted": 1, "angle_from_the_leaving_atom": 117}, {"atoms": "Si2–O4", "group": "OH", "length_ang": 1.639, "bond_order": 0.77, "charge": -0.92, "hydrogen_bonds_accepted": 0, "angle_from_the_leaving_atom": 120}, {"atoms": "Si2–O7", "group": "O(P)", "length_ang": 1.734, "bond_order": 0.55, "charge": -0.97, "hydrogen_bonds_accepted": 0, "angle_from_the_leaving_atom": 96}]}, {"point": "saddle 5", "what": "Between the two ends of its descents, Si2–O5 breaks, H20 moves from O9 to O5, H22 moves from O1 to O12 and H23 moves from O12 to O11.", "unstable_mode_per_cm": "621i", "that_mode_mostly_changes": ["O1–H22", "O12–H22"], "free_energy_at_25_C_kJ_per_mol": {"ωB97M-V": 80.7, "PBE0-D3(BJ)": 73.7, "r²SCAN-D4": 68.0, "LC-ωPBE-D3(BJ)": 75.6, "ωB97M-V in C-PCM": 82.8}, "energy_without_thermal_terms_by_ωB97M-V_kJ_per_mol": 14.5, "centre": "Si2", "centre's_charge": 1.9, "centre's_neighbours": [{"atoms": "Si2–O5", "group": "OH(Si), which leaves", "length_ang": 1.955, "bond_order": 0.36, "charge": -0.84, "hydrogen_bonds_accepted": 0}, {"atoms": "Si2–O1", "group": "OH", "length_ang": 1.778, "bond_order": 0.52, "charge": -0.78, "hydrogen_bonds_accepted": 1, "angle_from_the_leaving_atom": 176}, {"atoms": "Si2–O3", "group": "OH", "length_ang": 1.641, "bond_order": 0.75, "charge": -0.89, "hydrogen_bonds_accepted": 0, "angle_from_the_leaving_atom": 86}, {"atoms": "Si2–O4", "group": "OH", "length_ang": 1.649, "bond_order": 0.75, "charge": -0.91, "hydrogen_bonds_accepted": 0, "angle_from_the_leaving_atom": 89}, {"atoms": "Si2–O7", "group": "O(P)", "length_ang": 1.668, "bond_order": 0.64, "charge": -0.99, "hydrogen_bonds_accepted": 0, "angle_from_the_leaving_atom": 87}], "other_changing_bonds": [{"atoms": "O1–H22", "length_ang": 1.224, "bond_order": 0.4}, {"atoms": "O5–H20", "length_ang": 1.033, "bond_order": 0.63}, {"atoms": "O9–H20", "length_ang": 1.536, "bond_order": 0.18}, {"atoms": "O11–H23", "length_ang": 1.612, "bond_order": 0.15}, {"atoms": "O12–H22", "length_ang": 1.202, "bond_order": 0.43}]}, "the products' complex"], "barrier_at_25_C_kJ_per_mol": {"ωB97M-V": 80.7, "PBE0-D3(BJ)": 73.7, "r²SCAN-D4": 68.0, "LC-ωPBE-D3(BJ)": 75.6, "ωB97M-V in C-PCM": 82.8}}, "net_reaction": {"about": "That bond's reaction with the neutral reagent, between separate molecules in the continuum with no explicit water, each at 1 mol/L but for water, which is pure. Against eight measured equilibria, ωB97M-V's net reactions are 28 kJ/mol (109%) too favourable for the four in which HF replaces a borate's OH, and 6 (47%) off on average for the rest.", "smiles": "O=P(O)(O)O + O[Si](O)(O)O[SiH3] >> O=P(O)(O)O[Si](O)(O)O + O[SiH3]", "free_energy_at_25_C_kJ_per_mol": {"ωB97M-V": 12.1, "PBE0-D3(BJ)": 12.0, "r²SCAN-D4": 12.3, "LC-ωPBE-D3(BJ)": 12.2, "CCSD(T)": 12.9, "ωB97M-V in C-PCM": 11.0}, "energy_without_thermal_terms_by_ωB97M-V_kJ_per_mol": 6.0}, "other_saddles_or_held_points": {"about": "These are the structures' own B3LYP-D4 energies, with no thermal terms, above the reactants' complex. None is on the paths above.", "list": [{"between": ["intermediate 3", "intermediate 2"], "is_a_saddle": true, "energy_kJ_per_mol": 74.1, "changing_bonds_ang": ["O–H 1.36", "O–H 1.78", "O–H 1.09"]}]}, "starts_in_the_search": 10521, "series": ["Si–OSiH₃, with OH or F on the centre, in which what changes is the number of F groups on the centre", "Si–OSiH₃, with OH or OSiH₃ on the centre, in which what changes is the number of OSiH₃ groups on the centre", "Si(OH)₂–OSiH₃, with OH or O⁻ on the centre, in which what changes is the number of O⁻ groups on the centre", "Si(OH)₃ bound to another Si through O, in which what changes is the group that leaves", "Si–OSiH₃, with OH or CH₃ on the centre, in which what changes is the number of CH₃ groups on the centre", "Si–OSiH₃, with OH or H on the centre, in which what changes is the number of H groups on the centre", "Si–OSiH₃, with OH or NH₂ on the centre, in which what changes is the number of NH₂ groups on the centre", "Si(OH)₃ bound to SiH₃ through a bridge, in which what changes is the bridge", "Si(OH)₃–OSiH₃ with each etchant"], "structures_ang": {"the separate cluster": ["O -1.291 1.929 0.038", "Si -0.788 0.436 0.470", "O 0.247 0.451 1.739", "O -2.203 -0.311 0.795", "O 0.019 -0.307 -0.720", "Si 1.414 -0.958 -1.309", "H -0.630 2.605 -0.171", "H -0.037 0.858 2.571", "H -2.192 -1.245 1.052", "H 2.207 0.100 -1.977", "H 2.203 -1.549 -0.201", "H 1.050 -2.008 -2.287"], "the reactants' complex": ["O -0.383 -0.811 -1.070", "Si 1.057 -0.166 -0.593", "O 0.549 1.319 -0.096", "O 1.765 -1.011 0.595", "O 2.117 -0.087 -1.800", "Si 2.605 0.414 -3.295", "O -2.024 0.411 2.541", "P -2.785 0.756 1.207", "O -1.989 1.915 0.488", "O -2.696 -0.516 0.275", "O -4.178 1.159 1.469", "O -0.045 -1.355 2.605", "H -0.389 -1.674 -1.513", "H -1.031 1.727 0.278", "H 1.196 -1.188 1.385", "H 2.564 1.893 -3.357", "H 3.989 -0.068 -3.502", "H 1.705 -0.160 -4.323", "H -1.265 -0.248 2.509", "H 1.161 1.896 0.387", "H -1.844 -0.649 -0.227", "H 0.349 -1.313 3.493", "H -0.428 -2.246 2.543"], "saddle 1": ["O -0.294 -0.467 1.537", "Si -0.821 -0.317 -0.042", "O -0.830 -1.653 -1.005", "O -0.641 1.188 -0.734", "O -2.469 -0.249 0.260", "Si -3.817 -1.135 -0.024", "O 3.180 1.261 -0.027", "P 2.540 -0.104 0.324", "O 2.245 -0.182 1.866", "O 3.741 -1.083 0.040", "O 1.294 -0.413 -0.449", "O 1.449 2.902 -0.837", "H -1.000 -0.440 2.201", "H 0.039 -1.934 -1.326", "H -1.482 1.666 -0.801", "H -4.103 -1.224 -1.479", "H -3.680 -2.511 0.519", "H -4.954 -0.463 0.649", "H 1.597 3.163 -1.760", "H 1.249 -0.294 1.991", "H 3.602 -2.006 0.320", "H 2.504 1.982 -0.373", "H 0.650 2.312 -0.851"], "intermediate 1": ["O -0.283 -0.495 1.591", "Si -0.724 -0.304 -0.025", "O -0.832 -1.630 -1.017", "O -0.630 1.238 -0.678", "O -2.396 -0.231 0.289", "Si -3.722 -1.128 -0.039", "O 3.112 1.272 -0.001", "P 2.483 -0.085 0.362", "O 2.228 -0.192 1.903", "O 3.636 -1.090 0.002", "O 1.200 -0.372 -0.377", "O 1.463 2.890 -0.923", "H -1.024 -0.470 2.215", "H 0.010 -1.950 -1.371", "H -1.492 1.680 -0.701", "H -4.001 -1.186 -1.498", "H -3.585 -2.519 0.467", "H -4.883 -0.494 0.636", "H 1.628 3.071 -1.862", "H 1.230 -0.318 2.049", "H 3.494 -2.013 0.278", "H 2.445 1.998 -0.405", "H 0.640 2.327 -0.894"], "saddle 2": ["O -1.190 2.163 -0.319", "Si -0.393 0.652 -0.736", "O -1.863 -0.127 -0.856", "O 0.448 1.245 -2.036", "O 0.471 -0.951 -0.986", "Si 1.526 -1.407 -2.191", "O -1.330 1.794 2.210", "P -0.140 0.772 2.247", "O -0.481 -0.571 2.788", "O 1.002 1.388 3.145", "O 0.400 0.705 0.789", "O 0.147 -2.368 0.967", "H -1.990 2.355 -0.829", "H -1.809 -1.055 -1.126", "H 0.291 2.180 -2.234", "H 1.860 -2.824 -1.910", "H 0.887 -1.309 -3.522", "H 2.769 -0.603 -2.162", "H -1.455 2.118 1.245", "H 0.307 -1.730 0.028", "H 1.256 2.306 2.941", "H -0.600 -2.974 0.814", "H -0.114 -1.758 1.732"], "intermediate 2": ["O -0.915 -1.175 -0.154", "Si -0.135 0.219 -0.628", "O 0.727 0.301 -2.030", "O -0.132 1.466 0.478", "O 1.499 -0.443 0.115", "Si 2.981 -0.678 -0.687", "O -2.760 2.094 0.465", "P -3.013 1.096 -0.748", "O -4.046 1.624 -1.658", "O -3.467 -0.293 -0.120", "O -1.614 0.836 -1.372", "O 1.408 -1.030 2.582", "H -0.423 -1.833 0.358", "H 0.259 0.637 -2.808", "H 0.581 1.509 1.131", "H 3.873 -1.198 0.374", "H 3.484 0.611 -1.197", "H 2.819 -1.677 -1.758", "H -1.815 2.055 0.760", "H 1.467 -0.693 1.120", "H -2.681 -0.873 0.049", "H 1.240 -1.977 2.721", "H 0.662 -0.576 3.009"], "saddle 3": ["O -0.937 -0.937 -0.074", "Si -0.251 0.428 -0.650", "O 0.772 0.313 -1.911", "O -0.010 1.622 0.454", "O 1.732 -0.410 0.441", "Si 3.261 -0.327 -0.226", "O -2.686 2.478 0.422", "P -3.016 1.450 -0.741", "O -4.028 1.994 -1.657", "O -3.508 0.104 -0.063", "O -1.631 1.099 -1.388", "O 0.517 -2.448 1.676", "H -0.490 -1.534 0.571", "H 0.481 0.703 -2.750", "H 0.681 1.470 1.117", "H 4.246 -0.709 0.815", "H 3.471 1.075 -0.640", "H 3.400 -1.241 -1.382", "H -1.769 2.385 0.770", "H 1.495 -1.194 0.997", "H -2.763 -0.512 0.142", "H 0.306 -2.440 2.623", "H 0.726 -3.370 1.457"], "the products' complex": ["O 1.401 -1.498 -0.256", "Si 0.953 -1.478 1.304", "O -0.593 -1.953 1.550", "O 1.941 -2.416 2.178", "O -0.167 0.434 -1.593", "Si -0.302 0.657 -3.246", "O 1.462 2.439 2.623", "P 0.731 1.613 1.650", "O -0.822 1.827 1.750", "O 1.185 1.925 0.175", "O 0.966 0.069 1.872", "O -2.108 0.070 0.233", "H -1.900 -0.778 0.679", "H -0.849 -2.867 1.352", "H 2.902 -2.360 2.062", "H 1.081 0.838 -3.733", "H -1.121 1.858 -3.534", "H -0.926 -0.534 -3.868", "H 0.924 -0.895 -0.869", "H -1.395 1.221 1.187", "H 0.701 1.440 -0.553", "H -3.067 0.088 0.088", "H -0.994 0.300 -1.055"], "saddle 4": ["O 0.702 -0.443 1.401", "Si -0.547 -0.707 0.343", "O -0.184 -0.942 -1.347", "O -2.142 -0.573 0.789", "O -0.525 -2.395 0.545", "Si 0.031 -3.456 1.654", "O -0.886 3.595 0.102", "P 0.137 2.422 -0.209", "O 1.146 2.352 1.027", "O 0.810 2.740 -1.496", "O -0.607 1.101 -0.130", "O 0.462 0.639 -3.070", "H 1.014 0.470 1.517", "H -0.026 -1.863 -1.612", "H -2.493 0.327 0.734", "H 1.513 -3.560 1.624", "H -0.536 -4.792 1.339", "H -0.382 -3.081 3.032", "H -1.405 3.489 0.920", "H 1.840 3.034 1.054", "H 0.663 1.492 -2.583", "H 0.119 -0.201 -2.154", "H 1.297 0.353 -3.478"], "intermediate 3": ["O 1.069 1.438 -2.565", "Si 0.249 0.411 -0.903", "O 1.803 0.138 -0.405", "O -0.383 -0.514 -2.101", "O -0.381 1.884 -0.585", "Si -1.390 2.524 0.557", "O -0.449 -0.386 0.470", "P -1.117 -1.759 0.765", "O -0.151 -2.550 1.699", "O -2.330 -1.483 1.750", "O -1.527 -2.456 -0.485", "O 2.289 -1.828 1.448", "H 1.608 0.935 -3.199", "H 2.531 0.451 -0.960", "H -0.871 -1.300 -1.769", "H -1.588 3.948 0.201", "H -2.695 1.822 0.551", "H -0.780 2.429 1.904", "H 2.639 -1.431 2.261", "H 2.212 -1.082 0.803", "H -3.137 -1.165 1.310", "H 1.557 2.258 -2.380", "H 0.843 -2.284 1.633"], "saddle 5": ["O 1.364 -1.772 -0.548", "Si 0.885 -0.182 0.087", "O 1.784 -0.223 1.459", "O 1.405 0.594 -1.272", "O 0.218 1.531 0.752", "Si 0.669 2.421 2.118", "O -0.692 -0.722 0.156", "P -2.034 -0.189 -0.521", "O -2.003 1.318 -0.432", "O -3.189 -0.793 0.402", "O -2.178 -0.840 -1.864", "O -0.225 -2.556 -2.200", "H 2.279 -1.867 -0.861", "H 2.315 -1.016 1.624", "H 1.326 1.559 -1.273", "H 0.378 1.658 3.349", "H 2.106 2.733 2.002", "H -0.151 3.651 2.067", "H 0.144 -2.482 -3.097", "H -0.716 1.663 0.330", "H -3.268 -0.368 1.274", "H 0.599 -2.198 -1.403", "H -1.016 -1.919 -2.150"]}, "run_times": ["search by a learned potential (OrbMol-v2) plus a model of solvation, 4 runs (11 to 23 atoms): 74 to 904 s each on 16 vCPUs (AMD EPYC).", "convergence of saddles, with the descents to their ends, by B3LYP-D4 in C-PCM water, in PySCF, 7 runs (23 atoms): 303 to 649 s each on 8 vCPUs (AMD EPYC, Intel Xeon).", "relaxation of the lowest candidates by B3LYP-D4 in C-PCM water, in PySCF, 7 runs (14 to 23 atoms): 106 to 547 s each on 8 vCPUs (AMD EPYC, Intel Xeon).", "vibrations by B3LYP-D4 in C-PCM water, in PySCF, 12 runs (14 to 23 atoms): 196 to 1,027 s each on 16 vCPUs (AMD EPYC, Intel Xeon).", "def2-TZVPD single points in PySCF, in four functionals in SMD water, and in ωB97M-V also in C-PCM and a vacuum, 18 runs (6 to 23 atoms): 39 to 973 s each on 4 vCPUs (AMD EPYC, Intel Xeon).", "relaxation of the lowest candidates by B3LYP-D4 in C-PCM water, in PySCF, 4 runs (6 to 12 atoms): 17 to 195 s each on 4 vCPUs (AMD EPYC).", "vibrations by B3LYP-D4 in C-PCM water, in PySCF, 4 runs (6 to 12 atoms): 21 to 177 s each on 4 vCPUs (AMD EPYC).", "search by a learned potential (OrbMol-v2) plus a model of solvation, 2 runs (6 to 8 atoms): 18 to 161 s each on 4 vCPUs (AMD EPYC)."]}